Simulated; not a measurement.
{"formula": "K4ZnBi2", "space_group": "C222_1", "property": "surface energy and band edges", "of": {"face": "(0 0 1)", "termination": "half a plane of K, with KBi at 1.81 Å beneath it as cut"}, "method": {"name": "r²SCAN+rVV10 on a slab", "program": "dft"}, "notes": ["The cut leaves half of one plane on each side, and a face that ends in a whole plane can have very different values.", "The cut breaks 15.3 K–Bi (3.62 to 4.06 Å) bonds per nm², besides 12.3 K–K (3.93 to 4.33 Å) contacts, for the two new faces together.", "The slab is bare and stoichiometric. A learned potential (PET-OMat) chose its cut and starting positions, from which r²SCAN+rVV10 relaxed it, with its middle held.", "The values leave out spin–orbit coupling.", "The remaining notes are on the crystal's structure and ground state.", "The ground state's two gaps alone don't show whether spin–orbit coupling has inverted the bands.", "Without spin–orbit coupling, the gap in r²SCAN+rVV10 of a compound of Pb, Bi or Po can be far wider than the real one, as it is in PbTe and Bi₂Te₃.", "With spin–orbit coupling a gap in r²SCAN+rVV10 is usually too narrow, unless the bands are inverted, so it needn't be nearer the real one than the gap without."], "caution": "Some of these results are doubtful; see the notes after them.", "values": {"surface_energy_J_per_m2": null, "ionisation_energy_eV": null, "electron_affinity_eV": null}, "structure": {"cell": {"a": 6.237, "b": 10.455, "c": 17.098}, "sites": [["K", "4a", 0.1148, 0, 0], ["K", "4b", 0, -0.0011, 0.25], ["K", "8c", 0.1035, 0.3352, 0.8954], ["Zn", "4b", 0, 0.3353, 0.25], ["Bi", "8c", 0.1127, 0.326, 0.107]], "relaxed_in": "r²SCAN+rVV10", "starting_structure": "a measured one from the Crystallography Open Database", "slab": {"atoms": 56, "thickness_A": 34.2, "surface_cell": {"a": 6.24, "b": 10.46, "gamma": 90.0}}}, "ground_state": {"method": "r²SCAN+rVV10", "program": "dft", "energy_above_hull_meV_per_atom": 0, "magnetic_order": "none"}, "notes_on_the_results": {"notes": ["More than 3.5 Å below the face, neighbouring atoms move 0.5 Å against each other as the slab relaxes, so it may no longer be a piece of this crystal. So its figures are unreliable, and none is given as a value."], "on_the_method": {"known_error": "None applies, since it gives no value."}}, "run_times": {"this_property": ["The learned potential PET-OMat, first guess at the structure, which DFT may not use (14 atoms): 13 s on 4 vCPUs (AMD EPYC).", "The learned potential PET-OMat, screening and relaxations of candidate slabs, 3 runs (at most 128 atoms): from 78 s (1 face) to 6.1 min (13 faces) on 16 vCPUs, summing to 9.0 min.", "r²SCAN+rVV10 relaxation in a fixed cell (28 atoms, 12 k-points, cell with vacuum, 5 steps): 2.8 min on 4 vCPUs (Intel Xeon 6975P-C).", "r²SCAN+rVV10 single point, 4 runs: from 45 s (14 atoms, 70 k-points) to 79 s (28 atoms, 15 k-points, cell with vacuum) on 4 vCPUs, summing to 4.1 min.", "r²SCAN+rVV10 relaxation in a fixed cell, 5 runs (cell with vacuum): from 55 s (28 atoms, 8 k-points, 5 steps) to 4.0 min (56 atoms, 12 k-points, 13 steps) on 16 vCPUs (AMD EPYC), summing to 8.5 min.", "r²SCAN+rVV10 single point, 5 runs (cell with vacuum): from 33 s (28 atoms, 10 k-points) to 56 s (56 atoms, 15 k-points) on 16 vCPUs (AMD EPYC), summing to 3.4 min.", "r²SCAN+rVV10 single point, 2 runs (28 atoms, 3 k-points, cell with vacuum): 40 to 41 s each on 4 vCPUs (AMD EPYC).", "r²SCAN+rVV10 single point with band energies, 3 runs (bands at 14 k-points, cell with vacuum): from 85 s (42 atoms, 10 k-points) to 2.0 min (56 atoms, 15 k-points) on 16 vCPUs (AMD EPYC), summing to 5.0 min.", "r²SCAN+rVV10 single point with band energies, 2 runs (14 atoms, bands at 1 k-point): 21 s (30 k-points) and 22 s (42 k-points) on 4 vCPUs (AMD EPYC).", "HSE06 single point with band energies (14 atoms, 30 k-points, bands at 3 k-points): 26 s on 32 vCPUs (AMD EPYC).", "HSE06 single point, 2 runs (28 atoms, 3 k-points, cell with vacuum): 73 to 86 s each on 16 vCPUs (AMD EPYC).", "Together these used 8.4 vCPU-hours.", "These runs were for 3 cuts of its faces together."]}}